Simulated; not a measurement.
{"formula": "C11H12OS2", "space_group": "P-1", "property": "effective masses", "method": {"name": "r²SCAN+rVV10 without spin–orbit coupling or phonons, as the bare bands' conductivity masses, averaged over each edge's carriers at 300 K", "program": "The DFT code and BoltzTraP2 26.3.1"}, "notes": ["A carrier's mass is the harmonic mean over directions.", "The distance to the next band is the least at one k-point, among the states within 0.1 eV of the edge.", "A density-of-states mass gives the effective density of states at 300 K, and can lie under the conductivity mass where a band isn't parabolic.", "Coordinates of k are in the reciprocal axes of the conventional cell.", "The remaining notes are on the crystal's structure and ground state.", "In a crystal of molecules, the gap in r²SCAN+rVV10 was typically 35 to 45% narrower than by G₀W₀ in our tests."], "values": {"electron_mass_mₑ": 6.1, "electron_masses_by_direction_mₑ": {"at 16° from a": 3.1, "at 4° from the normal to the ac plane": 9.6, "at 15° from c": 15}, "electron_density_of_states_mass_mₑ": 6.6, "effective_density_of_conduction_states_at_300_K_per_cm3": 4.2e+20, "conduction_bottom_at": "near k = (0.42, 0.23, −0.37)", "distance_to_the_next_conduction_band_eV": 0.01, "hole_mass_mₑ": 8.5, "hole_masses_by_direction_mₑ": {"at 27° from a": 5.4, "at 9° from [1−10]": 7.6, "at 19° from c": 27}, "hole_density_of_states_mass_mₑ": 6.3, "effective_density_of_valence_states_at_300_K_per_cm3": 3.9e+20, "valence_top_at": "zone-boundary point k = (0.5, 0, −0.5)", "distance_to_the_next_valence_band_eV": 0.02}, "structure": {"cell": {"a": 4.977, "b": 7.899, "c": 14.076, "alpha": 83.07, "beta": 90.01, "gamma": 73.89}, "sites": [["C", "2i", 0.0123, 0.3054, 0.2115], ["C", "2i", 0.0477, 0.0076, 0.1211], ["C", "2i", 0.1032, 0.6818, 0.4959], ["C", "2i", 0.1131, 0.9677, 0.7973], ["C", "2i", 0.1252, 0.8173, 0.752], ["C", "2i", 0.1626, 0.2845, 0.1278], ["C", "2i", 0.1808, 0.1321, 0.0843], ["C", "2i", 0.2658, 0.0962, 0.7643], ["C", "2i", 0.299, 0.4205, 0.0844], ["C", "2i", 0.4118, 0.0897, 0.6806], ["C", "2i", 0.4386, 0.7905, 0.3562], ["H", "2i", -0.0035, 0.4221, 0.247], ["H", "2i", 0.0211, 0.3307, 0.5651], ["H", "2i", 0.0329, 0.2717, 0.4463], ["H", "2i", 0.0652, 0.8903, 0.0863], ["H", "2i", 0.2855, 0.4321, 0.0064], ["H", "2i", 0.2537, 0.5552, 0.5212], ["H", "2i", 0.2499, 0.7914, 0.6895], ["H", "2i", 0.2988, 0.1129, 0.0197], ["H", "2i", 0.3674, 0.2997, 0.7913], ["H", "2i", 0.2029, 0.5505, 0.1071], ["H", "2i", 0.4098, -0.0162, 0.6386], ["H", "2i", 0.5212, 0.3822, 0.1058], ["O", "2i", 0.2555, 0.2191, 0.8213], ["S", "2i", 0.279, 0.8483, 0.4628], ["S", "2i", 0.4085, 0.6127, 0.3067]], "relaxed_in": "r²SCAN+rVV10", "starting_structure": "a measured one from the Crystallography Open Database"}, "ground_state": {"method": "r²SCAN+rVV10", "program": "dft", "energy_above_hull_meV_per_atom": 140, "magnetic_order": "none"}, "notes_on_the_results": {"notes": ["The remaining notes are on the crystal's structure and ground state.", "Its volume ends 7% smaller than in the measured structure from which it began. The calculation leaves out thermal and zero-point expansion."], "on_the_method": {"known_error": "We have no test on crystals of molecules or on bands as narrow as its electrons' and holes', whose masses depend strongly on the functional, and whose real carriers often hop as small polarons."}}, "run_times": {"this_property": ["r²SCAN+rVV10 single point with band energies, 6 runs (52 atoms, 24 k-points): from 6 s (bands at 20 k-points) to 28 s (bands at 320 k-points) on 16 vCPUs, summing to 1.8 min.", "BoltzTraP2, band interpolation and Boltzmann transport (52 atoms, 6 bands, 340 irreducible k-points): 4 s on 4 vCPUs (Intel Xeon).", "Together these used 29 vCPU-minutes."]}}